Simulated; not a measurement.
{"material": "amorphous Si₀.₈La₀.₂O₁.₆₃N₀.₁₈ on GaN", "family": "amorphous insulators on GaN and silicon carbide", "design": {"channel": "GaN", "host": "Si", "guest": "La", "share": 0.2, "nitrogen": 0.1}, "what": "one cell of amorphous Si₀.₈La₀.₂O₁.₆₃N₀.₁₈", "formula": "La8N8O64Si32", "method": "Quenched from the melt with the learned potential PET-MAD, which also gave the vibrations, and relaxed with its cell in r²SCAN (our DFT code). The gap with vibrations is from one snapshot, so its difference from the gap at rest is noisy. A gap is at Γ. It passes over one filled level for every 20 anions, and up to as many empty ones that are spread over fewer than ten atoms. The optical permittivity is from r²SCAN in VASP.", "check_against_measurements": {"summary": "Barriers for holes were compared with 18 photoemission values from three groups, mostly of simple oxides on GaN. A change of insulator within one group's values was 0.63 eV off, against 1.03 eV for predicting no change, but among the metal oxides alone it was hardly better than predicting no change. Barriers for electrons failed the same check (1.6 eV off, no better than no change), and oxynitrides, the interface's own dipole and the other properties are unchecked.", "properties": {"barrier for holes": {"bar": "missed, with an error in a change of 0.63 eV, where 0.5 was allowed and predicting no change gives 1.03", "least_change_taken_as_resolved": "0.65 eV"}}, "failed": {"barrier for electrons": "an error in a change of 1.63 eV, against a bar of 0.50 and 1.60 for predicting no change"}}, "known_limit": "Against 12 measured cases on GaN and SiC, ten of this method's conduction edges were within about 0.8 eV, as often high as low. MgO's was about 3 eV too low, and that of an oxide of Al and Ti 1.5 eV too high. So a change in the barrier for electrons between insulators was no better than predicting none.", "caveats": ["By our own rule, a cell is partly crystallised if its cations' strongest Bragg peak is over half a perfect crystal's. Glassy ones have 0.15 to 0.4 of it, and some lie between.", "The hybrid's gaps of these glasses can miss those of real films by about 2 eV either way. Silica's is 9.9 eV against a measured 8.9 (Afanas'ev and Stesmans, 2000), and MgO's barriers on GaN are 2.3 eV for holes and 0.1 for electrons, against a measured 1.2 and 2.8 (Supardan and colleagues, 2019)."], "quench_ps": 14.1, "partly_crystallised": false, "density_g_cm3": 3.286, "optical_permittivity_zz": 2.741, "gap_ev": {"r2scan": 3.939, "hse06": 5.657, "dielectric_dependent_pbe0": 7.459, "dielectric_dependent_pbe0_with_vibrations": 6.506}, "cations": {"La": {"anions_around": 7.5, "median_bond_angstrom": 2.618}, "Si": {"anions_around": 4.0, "median_bond_angstrom": 1.637}}, "largest_force_left_ev_angstrom": 0.031, "structure_from_learned_potential": {"lattice_angstrom": [[11.679, 0.0, 0.0], [0.0, 11.679, 0.0], [0.0, 0.0, 11.679]], "sites_fractional": [["O", 0.9476, 0.3833, 0.7265], ["Si", 0.7786, 0.8635, 0.4289], ["Si", 0.7532, 0.101, 0.3334], ["La", 0.9649, 0.2536, 0.3132], ["Si", 0.755, 0.9382, 0.672], ["O", 0.9251, 0.3656, 0.137], ["O", 0.1404, 0.8486, 0.4438], ["O", 0.4237, 0.3255, 0.7048], ["Si", 0.7512, 0.6528, 0.0465], ["N", 0.6725, 0.0454, 0.6589], ["O", 0.1014, 0.9607, 0.6878], ["Si", 0.2292, 0.3423, 0.4969], ["Si", 0.6371, 0.4256, 0.0729], ["O", 0.2978, 0.8972, 0.593], ["O", 0.3872, 0.2506, 0.9202], ["O", 0.1171, 0.4037, 0.9442], ["O", 0.3743, 0.8569, 0.393], ["O", 0.3825, 0.7577, 0.8346], ["O", 0.551, 0.6386, 0.2828], ["La", 0.0076, 0.2429, 0.965], ["Si", 0.2819, 0.9503, 0.0657], ["Si", 0.8474, 0.7752, 0.8266], ["La", 0.1526, 0.5363, 0.2962], ["Si", 0.7023, 0.3002, 0.5071], ["O", 0.0589, 0.9409, 0.2494], ["O", 0.1573, 0.3398, 0.3781], ["Si", 0.8123, 0.3495, 0.7398], ["N", 0.6776, 0.7532, 0.1129], ["O", 0.0331, 0.1363, 0.1298], ["Si", 0.1841, 0.5143, 0.9862], ["O", 0.174, 0.8793, 0.0249], ["Si", 0.9877, 0.9783, 0.7689], ["O", 0.8604, 0.6805, 0.729], ["O", 0.5609, 0.2831, 0.5279], ["O", 0.8346, 0.7174, 0.9514], ["O", 0.2897, 0.4714, 0.4962], ["Si", 0.4183, 0.93, 0.2853], ["N", 0.8799, 0.0798, 0.2737], ["Si", 0.8486, 0.4902, 0.45], ["O", 0.3183, 0.4888, 0.0148], ["Si", 0.0287, 0.4202, 0.6184], ["O", 0.6632, 0.3015, 0.0206], ["Si", 0.9639, 0.0227, 0.1747], ["Si", 0.6317, 0.5183, 0.8489], ["O", 0.9681, 0.8509, 0.8374], ["O", 0.5072, 0.437, 0.118], ["O", 0.7441, 0.8602, 0.7934], ["N", 0.588, 0.2018, 0.8223], ["Si", 0.3666, 0.19, 0.0428], ["Si", 0.85, 0.4696, 0.1845], ["O", 0.4554, 0.114, 0.6545], ["O", 0.7125, 0.4407, 0.1916], ["O", 0.9132, 0.9299, 0.0864], ["O", 0.1965, 0.6186, 0.8905], ["O", 0.4818, 0.1342, 0.1031], ["Si", 0.5228, 0.153, 0.2404], ["O", 0.3995, 0.9002, 0.0054], ["O", 0.3213, 0.5877, 0.6985], ["O", 0.31, 0.9309, 0.1999], ["O", 0.8121, 0.2756, 0.8585], ["O", 0.293, 0.957, 0.811], ["O", 0.0717, 0.5497, 0.6203], ["N", 0.6825, 0.5358, 0.986], ["O", 0.8583, 0.5946, 0.1231], ["O", 0.3321, 0.4853, 0.244], ["O", 0.4483, 0.0609, 0.3161], ["O", 0.7296, 0.4608, 0.7606], ["Si", 0.4808, 0.3003, 0.8292], ["Si", 0.4082, 0.8949, 0.8643], ["Si", 0.4464, 0.2387, 0.5966], ["N", 0.7654, 0.2258, 0.403], ["O", 0.4817, 0.5808, 0.5334], ["O", 0.8989, 0.4843, 0.3159], ["O", 0.7265, 0.9877, 0.4117], ["O", 0.5114, 0.2782, 0.2866], ["O", 0.5322, 0.8672, 0.2347], ["La", 0.5266, 0.4614, 0.3541], ["Si", 0.617, 0.7507, 0.2438], ["Si", 0.0419, 0.842, 0.3425], ["Si", 0.5624, 0.0713, 0.7417], ["O", 0.7118, 0.7729, 0.3494], ["O", 0.8934, 0.9655, 0.6669], ["O", 0.1371, 0.3333, 0.6024], ["O", 0.3226, 0.2928, 0.1253], ["N", 0.7137, 0.4474, 0.4764], ["O", 0.6518, 0.0994, 0.2326], ["O", 0.2735, 0.0877, 0.0351], ["O", 0.5997, 0.631, 0.7816], ["O", 0.8642, 0.6172, 0.4998], ["O", 0.9206, 0.8484, 0.4161], ["Si", 0.2225, 0.9021, 0.7086], ["La", 0.9999, 0.7249, 0.6024], ["La", 0.6744, 0.6299, 0.6045], ["Si", 0.2746, 0.8241, 0.4788], ["O", 0.7411, 0.0948, 0.9705], ["O", 0.9968, 0.087, 0.8462], ["O", 0.3343, 0.2531, 0.5132], ["O", 0.5299, 0.4248, 0.8695], ["N", 0.526, 0.9667, 0.838], ["O", 0.2761, 0.6855, 0.4974], ["Si", 0.2767, 0.6773, 0.7942], ["La", 0.6302, 0.9518, 0.0292], ["O", 0.7673, 0.2823, 0.6308], ["O", 0.0575, 0.7197, 0.2806], ["La", 0.0265, 0.7705, 0.0664], ["Si", 0.6978, 0.2118, 0.9177], ["Si", 0.3485, 0.5809, 0.5629], ["Si", 0.3688, 0.4248, 0.1252], ["O", 0.1268, 0.5722, 0.1012], ["O", 0.9473, 0.4026, 0.5035], ["O", 0.7523, 0.8336, 0.5659], ["O", 0.1867, 0.7664, 0.7303]]}, "structure_after_r2scan": {"lattice_angstrom": [[11.59, -0.112, -0.129], [-0.112, 11.581, -0.015], [-0.129, -0.015, 11.845]], "sites_fractional": [["O", 0.9477, 0.3919, 0.7231], ["Si", 0.7777, 0.8597, 0.4292], ["Si", 0.751, 0.0979, 0.3395], ["La", 0.9626, 0.2561, 0.3211], ["Si", 0.7558, 0.9377, 0.6703], ["O", 0.9366, 0.3751, 0.1486], ["O", 0.1406, 0.8535, 0.4416], ["O", 0.4232, 0.3224, 0.7035], ["Si", 0.7514, 0.6551, 0.0472], ["N", 0.6667, 0.0394, 0.6552], ["O", 0.104, 0.9622, 0.6896], ["Si", 0.2273, 0.343, 0.4984], ["Si", 0.6384, 0.425, 0.0716], ["O", 0.2987, 0.9027, 0.5919], ["O", 0.3894, 0.2434, 0.9154], ["O", 0.1123, 0.4057, 0.9484], ["O", 0.3736, 0.8591, 0.3929], ["O", 0.3864, 0.7562, 0.8342], ["O", 0.5473, 0.6325, 0.2768], ["La", 0.0055, 0.242, 0.9732], ["Si", 0.2832, 0.9435, 0.0621], ["Si", 0.8492, 0.7754, 0.827], ["La", 0.1532, 0.535, 0.2852], ["Si", 0.6991, 0.2978, 0.5105], ["O", 0.0501, 0.9316, 0.2428], ["O", 0.1537, 0.3399, 0.3804], ["Si", 0.8131, 0.3537, 0.74], ["N", 0.6781, 0.7528, 0.1153], ["O", 0.0247, 0.1354, 0.1359], ["Si", 0.1834, 0.5195, 0.9832], ["O", 0.1718, 0.8744, 0.0189], ["Si", 0.9922, 0.9819, 0.7706], ["O", 0.8651, 0.6781, 0.7336], ["O", 0.5564, 0.2775, 0.5284], ["O", 0.8315, 0.723, 0.9522], ["O", 0.2934, 0.471, 0.4947], ["Si", 0.4174, 0.9255, 0.2822], ["N", 0.8797, 0.0772, 0.2853], ["Si", 0.8446, 0.4925, 0.4522], ["O", 0.3181, 0.4928, 0.014], ["Si", 0.0287, 0.4251, 0.6162], ["O", 0.6661, 0.3016, 0.0182], ["Si", 0.953, 0.0224, 0.1801], ["Si", 0.6321, 0.519, 0.85], ["O", 0.9696, 0.8553, 0.839], ["O", 0.5083, 0.4329, 0.1139], ["O", 0.7456, 0.8574, 0.7872], ["N", 0.5917, 0.2019, 0.8193], ["Si", 0.368, 0.1865, 0.0378], ["Si", 0.8533, 0.4753, 0.1886], ["O", 0.4519, 0.1094, 0.6581], ["O", 0.7163, 0.4398, 0.1887], ["O", 0.8918, 0.9334, 0.0913], ["O", 0.1967, 0.6154, 0.8817], ["O", 0.4847, 0.1352, 0.1003], ["Si", 0.5242, 0.1517, 0.2366], ["O", 0.4016, 0.8972, 0.005], ["O", 0.3231, 0.5871, 0.6954], ["O", 0.3083, 0.9198, 0.1954], ["O", 0.8161, 0.2813, 0.8584], ["O", 0.2998, 0.9575, 0.8104], ["O", 0.0746, 0.5555, 0.6156], ["N", 0.6835, 0.5362, 0.9862], ["O", 0.8615, 0.5995, 0.1236], ["O", 0.3318, 0.4789, 0.2387], ["O", 0.4468, 0.0593, 0.3085], ["O", 0.7285, 0.4627, 0.762], ["Si", 0.4817, 0.2971, 0.8267], ["Si", 0.4138, 0.8939, 0.8664], ["Si", 0.4427, 0.2336, 0.5979], ["N", 0.763, 0.2229, 0.4093], ["O", 0.483, 0.5875, 0.533], ["O", 0.8934, 0.4923, 0.321], ["O", 0.7205, 0.9822, 0.4125], ["O", 0.5145, 0.2774, 0.2835], ["O", 0.5316, 0.8631, 0.2357], ["La", 0.5211, 0.4592, 0.357], ["Si", 0.6155, 0.7465, 0.2424], ["Si", 0.0394, 0.8388, 0.3429], ["Si", 0.5637, 0.0684, 0.7425], ["O", 0.7111, 0.767, 0.3494], ["O", 0.8943, 0.9725, 0.6699], ["O", 0.1361, 0.3371, 0.602], ["O", 0.321, 0.2903, 0.1153], ["N", 0.7094, 0.4457, 0.4785], ["O", 0.6534, 0.0971, 0.2329], ["O", 0.2739, 0.082, 0.0339], ["O", 0.6014, 0.6333, 0.7847], ["O", 0.861, 0.6196, 0.5046], ["O", 0.9201, 0.8485, 0.4159], ["Si", 0.2269, 0.9044, 0.7073], ["La", 0.9998, 0.7306, 0.6051], ["La", 0.6742, 0.6295, 0.6105], ["Si", 0.2751, 0.8278, 0.479], ["O", 0.75, 0.1002, 0.9698], ["O", 0.0057, 0.0915, 0.8473], ["O", 0.3281, 0.2485, 0.5151], ["O", 0.5293, 0.4236, 0.8683], ["N", 0.5335, 0.9675, 0.8442], ["O", 0.2759, 0.6887, 0.4986], ["Si", 0.2785, 0.6759, 0.7902], ["La", 0.6436, 0.9528, 0.035], ["O", 0.764, 0.282, 0.6344], ["O", 0.0549, 0.7144, 0.2852], ["La", 0.0206, 0.7757, 0.0738], ["Si", 0.7015, 0.2148, 0.9157], ["Si", 0.349, 0.5841, 0.5621], ["Si", 0.3693, 0.4237, 0.1199], ["O", 0.1292, 0.5835, 0.0942], ["O", 0.9443, 0.4037, 0.5031], ["O", 0.7578, 0.832, 0.5652], ["O", 0.1903, 0.767, 0.726]]}, "run_times": ["r²SCAN and HSE06 on the channel's crystal in our DFT code (4 atoms): 11 s on 16 vCPUs (Intel Xeon).", "melt, quench and vibrations of the glass with PET-MAD, 6 runs (112 atoms): 2,209 to 2,926 s each on 4 vCPUs (AMD EPYC).", "r²SCAN relaxation of the glass in our DFT code, 6 runs (112 atoms): 128 to 378 s each on 16 vCPUs (AMD EPYC, Intel Xeon).", "levels of the glass in our DFT code, once with HSE06 and twice with dielectric-dependent PBE0, 6 runs (112 atoms): 214 to 426 s each on 16 vCPUs (AMD EPYC).", "melt and quench of the insulator on the channel with PET-MAD, 10 runs (289 atoms): 1,390 to 3,757 s each on 16 vCPUs (AMD EPYC).", "r²SCAN relaxation of the stack in our DFT code, 10 runs (379 atoms): 383 to 1,233 s each on 16 vCPUs (AMD EPYC, Intel Xeon)."]}